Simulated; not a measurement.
{"formula": "MnIn2SnBr6", "space_group": "P2_1/c", "property": "orbital make-up of the electronic states", "method": {"name": "r²SCAN+U+rVV10 (U = 1.7 eV on Mn), with Löwdin's projections of the states", "program": "our DFT code", "known_error": "In our tests on eleven compounds of Cr to Ni, VASP's U, which acts on other orbitals than our DFT code's, gave the d states 1 to 9 points more of the valence edge, in one made the lowest empty state another band's, and moved the d states' centre up by up to 0.4 eV and the anion's p down by up to 0.6 in the five where those were compared, while another choice of orbitals often changes a share by 10 to 60% of itself."}, "notes": ["Our DFT code projects the states on free atoms' orbitals, made orthogonal by Löwdin's method, and our own script averages over energy, so counts and shares are approximate.", "A shell's centre is the mean energy of the middle 80% of its filled states, over all its element's atoms, and its marks are the means around their 10% and 90% points. Its count includes its share of the bonds, so a formally empty shell has one too.", "Energies are from the valence-band top, and states are counted down to −12 eV, or −17 for In 5s, In 5p, Sn 5s, Sn 5p and Br 4p. A shell may have gaps between its marks, so its centre is a mean and needn't be a level. Weight in a distant band can pull a mark far out, and the centre too.", "The U lowers the filled states of the shell that it acts on and raises the empty ones, so these figures depend on its size.", "The shares of the highest filled and the lowest empty state are means over any states that are degenerate with them. Those within 0.3 eV can differ, since a flatter band nearby can outweigh that state.", "The rest of the states lies in shells that aren't named, such as most elements' outer s, or in no orbital, as between the atoms. Most metals' empty p shells aren't projected on, so their neighbours' counts and shares take in part of that weight.", "These states are calculated without spin–orbit coupling, which would split Br 4p, In 5p and Sn 5p.", "The remaining notes are on the crystal's structure and ground state.", "In our tests on five chlorides and bromides, the gap in r²SCAN with a U was up to 1.5 eV too narrow.", "r²SCAN+U+rVV10 can choose the wrong magnetic order, or give one to a crystal that really has none."], "values": {"filled_shells": {"Mn 3d": {"electrons_per_atom": 5.2, "centre_eV": -3.98, "lower_mark_eV": -4.8, "upper_mark_eV": -1.9}, "In 5s": {"electrons_per_atom": 2.0, "centre_eV": -2.3, "lower_mark_eV": -4.7, "upper_mark_eV": -0.2}, "In 5p": {"electrons_per_atom": 0.8, "centre_eV": null, "lower_mark_eV": null, "upper_mark_eV": -1.7}, "Sn 5s": {"electrons_per_atom": 1.9, "centre_eV": -5.27, "lower_mark_eV": -7.4, "upper_mark_eV": -0.5}, "Sn 5p": {"electrons_per_atom": 1.4, "centre_eV": null, "lower_mark_eV": null, "upper_mark_eV": -2.0}, "Br 4p": {"electrons_per_atom": 5.4, "centre_eV": -2.61, "lower_mark_eV": -4.5, "upper_mark_eV": -1.1}}, "shares_within_0.3_eV_of_the_valence_band_top_percent": {"Br 4p": 53, "In 5s": 33, "Sn 5s": 7, "Mn 3d": 3, "In 5p": 1, "Sn 5p": 1, "the rest": 2}, "shares_within_0.3_eV_of_the_conduction_band_bottom_percent": {"Sn 5p": 46, "In 5p": 10, "Br 4p": 10, "Mn 3d": 10, "In 5s": 1, "the rest": 23}, "shares_of_the_highest_filled_state_percent": {"Br 4p": 57, "In 5s": 25, "Sn 5s": 12, "Mn 3d": 4, "In 5p": 1, "the rest": 1}, "shares_of_the_lowest_empty_state_percent": {"Sn 5p": 49, "In 5p": 9, "Br 4p": 7, "Mn 3d": 6, "the rest": 28}}, "structure": {"cell": {"a": 7.178, "b": 7.99, "c": 12.886, "beta": 122.92}, "sites": [["Mn", "2a", 0, 0, 0], ["In", "4e", 0.2886, 0.0917, 0.7511], ["Sn", "2d", 0.5, 0, 0.5], ["Br", "4e", 0.1296, 0.0215, 0.2387], ["Br", "4e", 0.2105, 0.7035, 0.0483], ["Br", "4e", 0.3596, 0.1723, 0.0443]], "relaxed_in": "r²SCAN+U+rVV10 (U = 1.7 eV on Mn)", "starting_structure": "a calculated one from the Alexandria database"}, "ground_state": {"method": "r²SCAN+U+rVV10", "program": "our DFT code", "energy_above_hull_meV_per_atom": 42, "magnetic_order": "antiferromagnetic"}, "notes_on_the_results": {"notes": ["Part of In 5p lies far down, among the s bands, which pull its lower mark down to −14.9 eV, and can pull its centre too, which comes out at −4.78 eV, so neither is given as a value.", "Part of Sn 5p lies far down, among the s bands, which pull its lower mark down to −14.7 eV, and can pull its centre too, which comes out at −4.77 eV, so neither is given as a value."]}, "run_times": {"this_property": ["Our DFT code, r²SCAN+U+rVV10 single point with density of states (40 atoms, 36 k-points, 175-point k-mesh for the density of states, spin-polarised): 9.1 min on 16 vCPUs (Intel Xeon)."]}}